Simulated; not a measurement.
{"material": "amorphous SiO₂/largely crystalline HfO₂ with an oxide layer of 75% Ga and 25% Mo", "family": "dipole layers between amorphous silica and largely crystalline hafnia", "design": {"dopant": "Mo", "codopant": "Ga", "share": 75}, "added_cations_1e14_per_cm2": {"Ga": 5.44, "Mo": 1.81}, "method": "Learned potentials made this structure. NEP89 quenched the two films, and PET-MAD relaxed them, and then, with every mass set to 25 u, melted the middle of the stack at 5000 K, held it at 3200 K for 4.5 ps, cooled it to 1400 K in 9 ps and then to 100 K, and relaxed it. r²SCAN at 500 eV (PAW, Γ point, dipole correction) then relaxed it for up to 12 steps, towards 0.12 eV/Å. Atoms tagged 0 stayed where the potentials put them, and those tagged 2 moved as one body. The undoped stacks' and crystalline oxides' values were calculated beforehand in the DFT code, with the same PAW files. A threshold shift is the vacuum step of a blank, which is the same stack with a layer of HfO₂, less this stack's.", "check_against_measurements": "This method missed its check: for six elements, differences between mean shifts were 0.32 V off, where 0.25 was allowed and predicting no change gives 0.44. That supports a large change's direction, and not its size. The other quantities are unchecked. No measured shift was compared for Ga. No measured shift was compared for Mo.", "limits": "There is no silicon channel, gate metal or fixed charge, and the layer was put at the interface by hand. The potentials have no explicit long-range electrostatics. PET-MAD's energies favour large dipoles more than r²SCAN's do, so it probably exaggerates differences between layers. The slab's free faces can set its gap. The melt's height is fixed by an assumed volume for each oxide, which the added thickness mostly repeats.", "note": "This is one small glass. Its step scatters from glass to glass by 0.6 to 1.2 V, depending on the layer, so only the mean of many is a prediction. A state's shares are as the DFT code divides it among the atoms, and another division would give other shares.", "zero_of_the_shifts": "The blank only adds HfO₂ to HfO₂, which should shift nothing, yet its vacuum step lies 0.26 ± 0.05 V from that of the stack with no layer, for an unknown cause. So the zero of these shifts is unsure by about that much, and those from the blank were mostly more negative than the measured ones.", "threshold_shift_of_all_cells_V": {"mean": 0.204, "standard_error": 0.068, "cells": 126, "mean_from_the_stack_with_no_layer": 0.467}, "r2SCAN": {"vacuum_step_hafnia_less_silica_eV": -2.249, "slab_gap_eV": 2.862, "highest_filled_state_shares": {"Si": 0.0, "O": 0.93, "Hf": 0.04, "Ga": 0.01, "Mo": 0.01}, "lowest_empty_state_shares": {"Si": 0.01, "O": 0.38, "Hf": 0.0, "Ga": 0.03, "Mo": 0.58}, "threshold_shift_V": 0.648, "largest_force_left_eV_per_angstrom": 0.115, "dopants": {"Ga": {"effective_coordination_number": 4.05, "oxygen_bond_angstrom": 1.848, "share_of_its_oxygens_on_Si": 0.24, "share_of_its_oxygens_on_Hf": 0.62}, "Mo": {"effective_coordination_number": 3.86, "oxygen_bond_angstrom": 1.793, "share_of_its_oxygens_on_Si": 0.11, "share_of_its_oxygens_on_Hf": 0.33}}, "Si_O_Si_bridges": 44, "oxygens_on_one_Si": 8, "O_O_bonds": 0}, "structure_from_the_learned_potentials": {"cell_angstrom": [10.5, 10.5, 29.0], "elements": "Si Si Si Si O Si O O O O O O O O Si O Si O O O O Si Si O Si O Si Si O Si O Si O O Si O O Si Si O Si O O O Si O Si O O O O O O O O Si O O O Si O O O O O O Si O O O Si O O O O Hf Hf Hf O O Hf O Hf O Hf O O Hf O O Hf Hf O O Hf Hf O O Hf Hf O O O O Hf O O Hf O Hf O O Hf O O O O O O O Hf O O O O Hf Hf O O O O O Hf Hf O O O O O O O O Hf Hf O O O Ga Ga O O O Ga O Ga O O Ga Ga O Mo O O O Mo O O", "tags": "10110101010010101001100110010000001010010001110011011111001011010101111012222222211112211112212111111122111221212121221211121121221112221212222211111111111111111111111", "positions_angstrom": [[1.81, 4.333, 14.781], [0.029, 0.477, 6.206], [5.111, 1.03, 11.025], [1.879, 2.324, 9.868], [0.359, 4.674, 5.567], [9.497, 2.581, 10.829], [9.82, 3.483, 7.589], [6.692, 0.904, 11.241], [0.684, 6.24, 7.776], [7.942, 9.432, 12.306], [0.181, 1.954, 5.554], [3.672, 9.9, 7.858], [0.295, 7.596, 10.002], [10.15, 7.222, 5.578], [4.37, 3.786, 9.519], [7.643, 7.976, 5.656], [10.345, 6.178, 9.296], [6.54, 6.491, 7.454], [8.519, 3.264, 5.286], [4.688, 10.327, 10.04], [8.987, 5.718, 13.16], [5.299, 6.483, 8.466], [2.772, 0.63, 7.257], [4.196, 0.643, 12.328], [8.05, 0.03, 11.15], [7.267, 3.893, 7.508], [9.726, 9.904, 8.727], [2.561, 0.324, 12.279], [4.418, 3.445, 7.957], [9.18, 8.419, 6.082], [9.658, 9.838, 5.406], [4.358, 3.107, 6.387], [4.987, 6.878, 5.375], [2.139, 1.494, 8.485], [8.316, 5.79, 14.648], [1.559, 10.446, 6.414], [2.344, 2.839, 14.885], [0.732, 6.16, 6.146], [6.57, 6.749, 5.865], [5.274, 7.972, 9.098], [3.713, 6.039, 6.038], [9.44, 8.628, 7.701], [3.912, 6.239, 7.642], [4.958, 2.548, 10.42], [4.125, 9.109, 9.173], [1.932, 9.42, 11.669], [8.556, 4.02, 8.463], [9.779, 0.637, 7.65], [2.978, 5.414, 14.983], [6.785, 6.254, 14.804], [2.232, 6.563, 5.645], [0.331, 2.71, 9.939], [5.171, 5.243, 9.598], [10.428, 1.771, 15.507], [8.351, 3.148, 9.81], [1.407, 8.772, 10.27], [7.074, 5.351, 5.215], [8.817, 5.601, 8.786], [9.258, 1.088, 11.365], [9.993, 3.36, 5.978], [0.001, 5.359, 10.801], [2.118, 1.474, 11.217], [3.708, 4.437, 5.69], [0.633, 9.971, 9.495], [3.584, 1.677, 6.298], [9.564, 3.421, 12.196], [7.146, 3.866, 5.884], [2.77, 3.711, 9.89], [7.025, 1.217, 14.516], [8.419, 9.904, 9.69], [10.186, 4.901, 12.364], [5.812, 2.971, 5.653], [0.65, 9.847, 16.26], [0.71, 6.674, 23.732], [7.714, 6.674, 23.725], [4.213, 0.055, 22.254], [5.963, 2.72, 23.355], [7.713, 0.057, 22.256], [5.963, 4.19, 21.962], [9.465, 6.719, 21.769], [9.462, 2.719, 23.362], [2.509, 8.683, 18.298], [4.359, 9.195, 17.678], [7.717, 5.479, 20.068], [2.206, 0.975, 15.643], [5.964, 6.718, 21.769], [9.464, 4.191, 21.971], [0.759, 9.663, 18.465], [9.195, 9.606, 14.753], [0.725, 8.134, 19.922], [7.812, 9.519, 18.427], [7.714, 5.305, 22.252], [7.709, 3.867, 23.782], [0.796, 5.626, 20.059], [0.713, 5.307, 22.258], [7.78, 4.344, 18.317], [4.163, 5.638, 20.161], [7.691, 8.024, 19.899], [0.814, 4.455, 18.394], [2.53, 1.814, 19.579], [4.547, 2.88, 19.557], [7.65, 2.792, 19.595], [2.46, 1.471, 21.772], [2.462, 9.443, 21.971], [9.526, 1.802, 19.647], [0.703, 2.934, 19.817], [1.956, 0.893, 17.926], [0.711, 0.057, 22.258], [5.965, 1.468, 21.772], [6.027, 6.838, 19.599], [2.459, 6.722, 21.774], [4.134, 0.417, 20.104], [4.213, 5.306, 22.253], [5.86, 5.223, 18.197], [4.215, 6.672, 23.728], [7.736, 0.075, 16.645], [9.462, 9.442, 21.966], [4.214, 3.865, 23.78], [1.188, 7.383, 16.265], [5.964, 9.44, 21.965], [5.886, 1.468, 19.705], [7.695, 0.27, 20.064], [9.433, 5.627, 18.184], [0.712, 1.425, 23.733], [2.605, 3.463, 18.267], [9.505, 7.008, 19.654], [2.463, 2.719, 23.358], [0.723, 0.379, 20.143], [7.711, 9.116, 23.782], [0.71, 9.117, 23.783], [9.503, 8.465, 18.116], [6.423, 8.124, 17.679], [2.562, 7.167, 19.715], [2.462, 7.97, 23.359], [4.214, 9.114, 23.782], [0.713, 3.868, 23.785], [6.847, 2.774, 17.016], [7.713, 1.425, 23.731], [5.754, 0.312, 17.98], [4.212, 1.423, 23.727], [2.463, 4.192, 21.969], [9.462, 1.47, 21.775], [5.963, 7.968, 23.355], [9.462, 7.969, 23.355], [2.8, 8.29, 9.621], [0.697, 7.935, 13.67], [0.797, 4.492, 16.149], [9.819, 3.378, 15.983], [7.482, 9.838, 13.988], [4.468, 8.085, 19.588], [9.581, 3.183, 17.886], [2.579, 5.905, 18.07], [2.824, 6.573, 16.318], [4.603, 1.717, 15.861], [9.505, 0.362, 16.14], [4.365, 7.487, 16.488], [2.039, 0.346, 13.788], [6.079, 7.591, 15.775], [4.132, 4.481, 18.688], [3.506, 10.07, 16.21], [6.266, 1.35, 16.133], [8.432, 4.419, 15.529], [9.168, 6.982, 15.419], [0.918, 4.734, 13.442], [0.021, 8.2, 15.166], [9.567, 0.469, 18.169], [6.12, 9.188, 14.947]]}, "structure_after_r2SCAN": {"cell_angstrom": [10.5, 10.5, 29.0], "elements": "Si Si Si Si O Si O O O O O O O O Si O Si O O O O Si Si O Si O Si Si O Si O Si O O Si O O Si Si O Si O O O Si O Si O O O O O O O O Si O O O Si O O O O O O Si O O O Si O O O O Hf Hf Hf O O Hf O Hf O Hf O O Hf O O Hf Hf O O Hf Hf O O Hf Hf O O O O Hf O O Hf O Hf O O Hf O O O O O O O Hf O O O O Hf Hf O O O O O Hf Hf O O O O O O O O Hf Hf O O O Ga Ga O O O Ga O Ga O O Ga Ga O Mo O O O Mo O O", "tags": "10110101010010101001100110010000001010010001110011011111001011010101111012222222211112211112212111111122111221212121221211121121221112221212222211111111111111111111111", "positions_angstrom": [[2.176, 4.588, 14.446], [0.029, 0.477, 6.206], [5.1, 1.048, 10.989], [1.88, 2.366, 9.825], [0.359, 4.674, 5.567], [9.516, 2.626, 10.833], [9.82, 3.483, 7.589], [6.682, 0.923, 11.171], [0.684, 6.24, 7.776], [7.967, 9.456, 12.224], [0.181, 1.954, 5.554], [3.672, 9.9, 7.858], [0.252, 7.626, 9.987], [10.15, 7.222, 5.578], [4.361, 3.81, 9.506], [7.643, 7.976, 5.656], [10.349, 6.203, 9.234], [6.54, 6.491, 7.454], [8.519, 3.264, 5.286], [4.641, 10.31, 10.061], [9.299, 5.889, 13.017], [5.299, 6.483, 8.466], [2.772, 0.63, 7.257], [4.216, 0.691, 12.32], [8.046, 0.074, 11.085], [7.267, 3.893, 7.508], [9.726, 9.904, 8.727], [2.594, 0.368, 12.19], [4.418, 3.445, 7.957], [9.18, 8.419, 6.082], [9.658, 9.838, 5.406], [4.358, 3.107, 6.387], [4.987, 6.878, 5.375], [2.139, 1.494, 8.485], [8.613, 6.169, 14.451], [1.559, 10.446, 6.414], [2.724, 3.097, 14.53], [0.732, 6.16, 6.146], [6.57, 6.749, 5.865], [5.271, 7.974, 9.1], [3.713, 6.039, 6.038], [9.44, 8.628, 7.701], [3.912, 6.239, 7.642], [4.934, 2.561, 10.396], [4.11, 9.095, 9.165], [2.031, 9.461, 11.565], [8.556, 4.02, 8.463], [9.779, 0.637, 7.65], [3.324, 5.7, 14.603], [7.076, 6.607, 14.486], [2.232, 6.563, 5.645], [0.322, 2.694, 9.906], [5.178, 5.251, 9.599], [10.716, 2.198, 15.139], [8.351, 3.188, 9.838], [1.41, 8.77, 10.225], [7.074, 5.351, 5.215], [8.817, 5.601, 8.786], [9.223, 1.149, 11.389], [9.993, 3.36, 5.978], [0.157, 5.333, 10.633], [2.154, 1.535, 11.171], [3.708, 4.437, 5.69], [0.626, 9.989, 9.5], [3.584, 1.677, 6.298], [9.704, 3.513, 12.173], [7.146, 3.866, 5.884], [2.756, 3.756, 9.851], [7.289, 1.565, 14.184], [8.404, 9.949, 9.644], [10.398, 4.974, 12.2], [5.812, 2.971, 5.653], [0.96, 10.242, 15.975], [1.111, 7.137, 23.346], [8.114, 7.137, 23.339], [4.614, 0.518, 21.869], [6.363, 3.182, 22.969], [8.114, 0.52, 21.87], [6.363, 4.653, 21.576], [9.866, 7.182, 21.384], [9.863, 3.182, 22.976], [2.885, 9.126, 17.932], [4.735, 9.561, 17.267], [8.112, 5.938, 19.666], [2.535, 1.285, 15.368], [6.365, 7.181, 21.383], [9.864, 4.653, 21.585], [1.125, 10.078, 18.117], [9.565, 10.031, 14.365], [1.104, 8.565, 19.56], [8.189, 9.928, 18.087], [8.114, 5.768, 21.866], [8.11, 4.33, 23.396], [1.195, 6.067, 19.704], [1.114, 5.77, 21.872], [8.175, 4.769, 17.907], [4.547, 6.064, 19.758], [8.071, 8.473, 19.564], [1.212, 4.876, 18.056], [2.939, 2.247, 19.199], [4.958, 3.314, 19.17], [8.039, 3.244, 19.234], [2.86, 1.933, 21.386], [2.862, 9.906, 21.585], [9.918, 2.247, 19.276], [1.12, 3.366, 19.459], [2.341, 1.314, 17.547], [1.112, 0.52, 21.872], [6.365, 1.93, 21.386], [6.418, 7.269, 19.21], [2.86, 7.184, 21.388], [4.535, 0.873, 19.738], [4.614, 5.769, 21.868], [6.253, 5.633, 17.8], [4.615, 7.135, 23.342], [8.124, 0.433, 16.276], [9.862, 9.904, 21.58], [4.614, 4.328, 23.394], [1.587, 7.834, 15.768], [6.364, 9.902, 21.579], [6.298, 1.912, 19.321], [8.085, 0.721, 19.695], [9.858, 6.043, 17.831], [1.113, 1.888, 23.347], [3.017, 3.894, 17.891], [9.884, 7.433, 19.281], [2.863, 3.182, 22.972], [1.13, 0.828, 19.767], [8.112, 9.579, 23.397], [1.11, 9.58, 23.397], [9.87, 8.877, 17.764], [6.808, 8.466, 17.361], [2.936, 7.601, 19.323], [2.862, 8.432, 22.973], [4.614, 9.577, 23.396], [1.114, 4.33, 23.399], [7.237, 3.098, 16.734], [8.114, 1.887, 23.346], [6.143, 0.662, 17.637], [4.613, 1.886, 23.341], [2.864, 4.655, 21.583], [9.863, 1.933, 21.39], [6.364, 8.431, 22.969], [9.862, 8.431, 22.97], [2.775, 8.252, 9.55], [0.757, 8.082, 13.236], [1.179, 4.83, 15.804], [10.157, 3.779, 15.684], [7.75, 10.186, 13.846], [4.847, 8.508, 19.205], [9.982, 3.589, 17.574], [2.872, 6.339, 17.682], [3.151, 6.904, 15.901], [4.945, 2.123, 15.64], [9.873, 0.764, 15.787], [4.69, 7.799, 16.176], [2.002, 0.41, 13.67], [6.403, 7.912, 15.499], [4.54, 4.902, 18.294], [3.869, 10.407, 15.793], [6.597, 1.706, 15.835], [8.737, 4.902, 15.496], [9.426, 7.434, 15.148], [1.224, 4.884, 13.141], [0.314, 8.587, 14.754], [9.923, 0.891, 17.829], [6.387, 9.589, 14.85]]}, "run_times": ["melt and quench of 2 cells with the learned potential PET-MAD, 64 runs (167 atoms): 2,276 to 6,122 s each on 4 vCPUs (AMD EPYC, Intel Xeon).", "r²SCAN relaxation, 128 runs (167 atoms): 87 to 890 s each on 16 vCPUs (AMD EPYC, Intel Xeon).", "HSE06 single point, 4 runs (167 atoms): 673 to 1,024 s each on 16 vCPUs (AMD EPYC, Intel Xeon)."]}